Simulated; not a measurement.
{"formula": "BaAu6Ge3", "space_group": "R3", "property": "electric field gradients and quadrupole couplings", "method": {"name": "r²SCAN", "program": "dft", "known_error": "These runs use's own PAW data, which differ from the ground state's."}, "notes": ["The gradients are for atoms at rest. Vzz is the tensor's principal value of largest size. A coupling is the size of eQVzz/h, for the isotope's tabulated quadrupole moment Q (Stone, IAEA, INDC(NDS)-0833, 2021). A site's number counts its element's sites in the structure's order.", "Spin–orbit coupling is left out, which can move the gradients at and beside Au. In our tests it moved some heavy elements' by next to nothing, and Bi's in Bi₂Se₃ by over half."], "caution": "Some of these results are doubtful; see the notes after them.", "values": {"sites": {"Ba": {"Vzz_1e21_V_per_m2": -4.4, "asymmetry": 0.0, "isotope": "137Ba", "quadrupole_coupling_size_MHz": 25.1, "highest_NQR_line_MHz": 12.5}, "Au1": {"Vzz_1e21_V_per_m2": -16.7, "asymmetry": 0.89, "Vzz_axis": "at 62° to its shortest bond (to Ge)", "isotope": "197Au", "quadrupole_coupling_size_MHz": 221, "highest_NQR_line_MHz": 124}, "Au2": {"Vzz_1e21_V_per_m2": -27.4, "asymmetry": 0.97, "Vzz_axis": "towards a neighbouring Ge", "isotope": "197Au", "quadrupole_coupling_size_MHz": 362, "highest_NQR_line_MHz": 207}, "Ge1": {"Vzz_1e21_V_per_m2": 6.92, "asymmetry": 0.0, "isotope": "73Ge", "quadrupole_coupling_size_MHz": 32.8, "highest_NQR_line_MHz": 5.47}, "Ge2": {"Vzz_1e21_V_per_m2": 10.0, "asymmetry": 0.0, "isotope": "73Ge", "quadrupole_coupling_size_MHz": 47.5, "highest_NQR_line_MHz": 7.92}, "Ge3": {"Vzz_1e21_V_per_m2": -6.46, "asymmetry": 0.0, "isotope": "73Ge", "quadrupole_coupling_size_MHz": 30.6, "highest_NQR_line_MHz": 5.1}}}, "structure": {"cell": {"a": 6.762, "c": 16.789}, "sites": [["Ba", "3a", 0, 0, 0], ["Au", "9b", 0.0099, 0.2586, 0.1764], ["Au", "9b", 0.1659, 0.3853, 0.3565], ["Ge", "3a", 0, 0, 0.298], ["Ge", "3a", 0, 0, 0.5446], ["Ge", "3a", 0, 0, 0.8103]], "relaxed_in": "r²SCAN", "starting_structure": "a calculated one from the Alexandria database"}, "ground_state": {"method": "r²SCAN", "program": "dft", "energy_above_hull_meV_per_atom": 119, "magnetic_order": "none"}, "notes_on_the_results": {"notes": ["By Löwdin's projections in the DFT code, Au1's d orbitals hold 9.64 electrons, and dxy + dx²−y² − (dxz + dyz)/2 − dz² is +0.04, with z along the axis of Vzz; Au2's d orbitals hold 9.64 electrons, and dxy + dx²−y² − (dxz + dyz)/2 − dz² is +0.11, with z along the axis of Vzz. These counts move charge from anions to cations, so they compare only between sites with like neighbours, and to about 0.03 electron. A positive imbalance makes Vzz more positive, but uneven p orbitals, which aren't counted, often outweigh it.", "The gradient at Au1 and Au2 is less sure than the known error says. Those of linear gold(I) were 11 to 38% too small, and those of square-planar gold(III) up to 1.9 mm/s off, most of all where the measured one is near zero.", "At Ba, Ge1, Ge2 and Ge3, a coarser mesh of k-points may change the gradient by up to a quarter, or by 0.04 × 10²¹ V/m² where it is small.", "Where the asymmetry is near 1, Vzz's sign and axis say little."]}, "run_times": {"this_property": ["r²SCAN single point with electric field gradients (10 atoms, 12×12×12 k-mesh): 42 s on 16 vCPUs (Intel Xeon).", "r²SCAN single point with electric field gradients on a coarser k-mesh as a check (10 atoms, 10×10×10 k-mesh): 70 s on 4 vCPUs (Intel Xeon).", "r²SCAN single point (10 atoms, 432 k-points): 30 s on 16 vCPUs (Intel Xeon).", "Together these used 24 vCPU-minutes."]}}